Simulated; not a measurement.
{"formula": "Rb3PrTb2Se6", "space_group": "C2/m", "property": "relaxed structure and formation energy", "method": {"name": "r²SCAN+rVV10", "program": "our DFT code"}, "notes": ["A learned potential took the relaxation's first steps, and DFT finished it. No distortion of lower symmetry was looked for, except any that an order of spins or orbitals brings, so the crystal may be unstable against one.", "The hull is built from a list of measured and predicted phases of these elements, in the same method. Most of those were relaxed by a learned potential and then loosely by DFT, which in a few left the potential's cell as it was.", "A label such as Rb1 counts that element's sites, in the structure's order.", "The formation energy is relative to bcc Rb, double hcp Pr, hcp Tb (taken without spin, though weak 5d moments would lower that metal by about 20 meV per atom in r²SCAN with 4f frozen) and trigonal Se.", "Our list of phases has no other structure of this formula, so none was compared.", "Pr and Tb are calculated as trivalent, with their 4f electrons held in the core, so those moments and levels are left out. Their PAW files are pslibrary's, regenerated with an added f projector that was set by agreement with VASP.", "Holding 4f in the core leaves false steps in formation energy from one lanthanide to the next. The energy above the hull mostly cancels these steps. A frozen 4f shell overstates the lanthanides' contraction. In our r²SCAN tests against measured cells, insulators' volumes were typically 2% too large with Pr or Nd and 1 to 2% too small with Dy to Tm, against 0.5% too large with Y, La or Lu.", "The gap in r²SCAN+rVV10 is usually too narrow, but the 4f levels that are left out, above all Pr's and Tb's, can really lie inside a wide gap, and make the real one narrower still."], "structure": {"cell": {"a": 7.382, "b": 12.788, "c": 8.28, "beta": 107.3}, "sites": [["Rb", "2a", 0, 0, 0], ["Rb", "4g", 0, 0.3355, 0], ["Pr", "2d", 0, 0.5, 0.5], ["Tb", "4h", 0, 0.1669, 0.5], ["Se", "4i", 0.2241, 0, 0.6998], ["Se", "8j", 0.2382, 0.3287, 0.7007]], "relaxed_in": "r²SCAN+rVV10", "before_relaxation": {"source": "a calculated one from the Alexandria database", "space_group": "C2/m", "cell": {"a": 7.466, "b": 12.932, "c": 8.389, "beta": 107.28}, "sites": [["Rb", "2a", 0, 0, 0], ["Rb", "4g", 0, 0.3349, 0], ["Pr", "2d", 0, 0.5, 0.5], ["Tb", "4h", 0, 0.1668, 0.5], ["Se", "4i", 0.2241, 0, 0.6978], ["Se", "8j", 0.2372, 0.3291, 0.6983]]}}, "values": {"formation_energy_eV_per_atom": -2.031, "energy_above_hull_meV_per_atom": 3, "band_gap_eV": 2.19, "gap_is_direct": false, "least_direct_gap_eV": 2.61, "density_g_per_cm3": 5.29, "volume_Å3_per_atom": 31.09, "magnetic_order_without_4f_moments": "none", "dimensions_of_bonding": 3, "is_polar": false, "nearest_neighbours_Å": {"Tb–Se": 2.9, "Pr–Se": 2.98, "Rb–Se": 3.37}, "neighbours": {"Rb1": "6 Se (2 at 3.37 and 4 at 3.44 Å) [RbSe₆ octahedron, angles 76 to 104°]", "Rb2": "6 Se (2 at 3.38, 2 at 3.43 and 2 at 3.44 Å) [RbSe₆ octahedron, angles 76 to 104°]", "Pr": "6 Se at 2.98 Å [PrSe₆ octahedron, angles 86 to 94°]", "Tb": "6 Se at 2.90 Å [TbSe₆ octahedron, angles 85 to 93°]", "Se1": "2 Tb at 2.90 Å, 1 Pr at 2.98 Å and 3 Rb (1 at 3.37 and 2 at 3.43 Å)", "Se2": "2 Tb at 2.90 Å, 1 Pr at 2.98 Å and 3 Rb (1 at 3.38 and 2 at 3.44 Å)"}, "lowest_mixture_of_other_formulas": [{"formula": "RbTbSe2", "space_group": "R-3m", "share_of_atoms": 0.667, "formation_energy_eV_per_atom": -2.043, "structure_is_from": "the Materials Project"}, {"formula": "RbPrSe2", "space_group": "R-3m", "share_of_atoms": 0.333, "formation_energy_eV_per_atom": -2.016, "structure_is_from": "the Materials Project"}], "energy_above_that_mixture_meV_per_atom": 3}, "notes_on_the_results": {"notes": ["Through its 6 Se, Pr shares edges with 6 Tb. Through its 6 Se, Tb shares edges with 3 Pr and 3 Tb. That count leaves out Rb.", "No moments survive from a start with parallel spins.", "The band gap is indirect, from Γ to the zone-boundary point k = (0, 1, 0). The least direct gap lies at a point near k = (0.5, 0.39, −0.47). Here k is in the reciprocal axes of the conventional cell."], "on_the_method": {"known_error": "On compounds with a large volume per atom in our tests, it missed measured formation enthalpies by 0.06 eV per atom and volumes by 1.7% on average. Its competing phases and elements may have used any of our builds. Put on one zero, their energies agreed within 0.13 meV per atom in nine of ten, but about one magnetic run in fifty ended in another state."}}, "run_times": {"relaxation_and_ground_state": ["The learned potential PET-OMat, first guess at the structure, which DFT may not use (12 atoms): 7 s on 4 vCPUs (AMD EPYC).", "Our DFT code, r²SCAN+rVV10 single point (12 atoms, 3×3×3 k-mesh, spin-polarised): 69 s on 4 vCPUs (Intel Xeon).", "Our DFT code, r²SCAN+rVV10 single point (12 atoms, 100 k-points): 17 s on 16 vCPUs (Intel Xeon).", "Our DFT code, r²SCAN+rVV10 relaxation (12 atoms, 3×3×3 k-mesh, 5 steps): 14 s on 16 vCPUs (Intel Xeon).", "Our DFT code, r²SCAN+rVV10 single point with band energies, 3 runs (12 atoms, 3×3×3 k-mesh): from 9 s (bands at 36 k-points) to 18 s (bands at 77 k-points) on 16 vCPUs (Intel Xeon), summing to 40 s.", "Together these used 24 vCPU-minutes."]}}